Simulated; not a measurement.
{"formula": "RbCoScS3", "space_group": "P2_1/m", "property": "orbital make-up of the electronic states", "method": {"name": "r²SCAN, with Löwdin's projections of the states", "program": "our DFT code", "known_error": "In our tests on 61 crystals, our DFT code and VASP agreed within 0.05 eV on a centre and 1 point on a share nine times in ten, but another choice of orbitals often changes a share by 10 to 60% of itself, and typically moves a centre by 0.1 eV, or by 0.3 for an early metal's d and 0.7 for a metal's p."}, "notes": ["Our DFT code projects the states on free atoms' orbitals, made orthogonal by Löwdin's method, and our own script averages over energy, so counts and shares are approximate.", "A shell's centre is the mean energy of the middle 80% of its filled states, over all its element's atoms, and its marks are the means around their 10% and 90% points. Its count includes its share of the bonds, so a formally empty shell has one too.", "Energies are from the valence-band top, and states are counted down to −12 eV, or −17 for Rb 4p, Sc 3d and S 3p. A shell may have gaps between its marks, so its centre is a mean and needn't be a level. Weight in a distant band can pull a mark far out, and the centre too.", "The shares of the highest filled and the lowest empty state are means over any states that are degenerate with them. Those within 0.3 eV can differ, since a flatter band nearby can outweigh that state.", "The rest of the states lies in shells that aren't named, such as most elements' outer s, or in no orbital, as between the atoms. Most metals' empty p shells aren't projected on, so their neighbours' counts and shares take in part of that weight.", "The d shell of Sc is wide enough to take in part of the neighbours' states, so its weight in the filled states can be too high.", "These states are calculated without spin–orbit coupling, which would split Rb 4p.", "The remaining notes are on the crystal's structure and ground state.", "r²SCAN's large moments can open a gap in a chalcogenide or pnictide of Fe, Co or Ni that is really a metal, as FeSe is, though a real gap may also be over twice as wide.", "r²SCAN can choose the wrong magnetic order, or give one to a crystal that really has none."], "values": {"filled_shells": {"Rb 4p": {"electrons_per_atom": 6.0, "centre_eV": -10.94, "lower_mark_eV": -11.3, "upper_mark_eV": -10.8}, "Co 3d": {"electrons_per_atom": 7.5, "centre_eV": -2.57, "lower_mark_eV": -4.7, "upper_mark_eV": -0.5}, "Sc 3d": {"electrons_per_atom": 1.6, "centre_eV": null, "lower_mark_eV": null, "upper_mark_eV": -1.4}, "S 3p": {"electrons_per_atom": 4.9, "centre_eV": -2.72, "lower_mark_eV": -4.7, "upper_mark_eV": -1.0}}, "shares_within_0.3_eV_of_the_valence_band_top_percent": {"Co 3d": 58, "S 3p": 38, "Sc 3d": 2, "the rest": 2}, "shares_within_0.3_eV_of_the_conduction_band_bottom_percent": {"Co 3d": 67, "S 3p": 13, "Sc 3d": 11, "the rest": 8}, "shares_of_the_highest_filled_state_percent": {"S 3p": 60, "Co 3d": 38, "Sc 3d": 1, "the rest": 1}, "shares_of_the_lowest_empty_state_percent": {"Co 3d": 60, "Sc 3d": 19, "S 3p": 13, "the rest": 9}}, "structure": {"cell": {"a": 8.808, "b": 3.807, "c": 9.389, "beta": 111.86}, "sites": [["Rb", "2e", 0.2164, 0.25, 0.2405], ["Co", "2e", 0.0813, 0.25, 0.609], ["Sc", "2e", 0.6677, 0.25, 0.134], ["S", "2e", 0.1288, 0.25, 0.8612], ["S", "2e", 0.5231, 0.25, 0.8466], ["S", "2e", 0.8104, 0.25, 0.4555]], "relaxed_in": "r²SCAN", "starting_structure": "a calculated one from the Open Quantum Materials Database"}, "ground_state": {"method": "r²SCAN", "program": "our DFT code", "energy_above_hull_meV_per_atom": 5, "magnetic_order": "antiferromagnetic"}, "notes_on_the_results": {"notes": ["Part of Sc 3d lies far down, among the s bands, which pull its lower mark down to −9.4 eV, and can pull its centre too, which comes out at −2.93 eV, so neither is given as a value.", "The highest energy at which Rb 4p holds most of the states is −10.68 eV, and the next band begins 5.20 eV above that."]}, "run_times": {"this_property": ["Our DFT code, r²SCAN single point with density of states (24 atoms, 96 k-points, 360-point k-mesh for the density of states, spin-polarised): 7.1 min on 16 vCPUs (Intel Xeon)."]}}